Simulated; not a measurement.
{"formula": "LaHgSi", "space_group": "Cmcm", "property": "Bader charges", "method": {"name": "r²SCAN, with Bader's analysis of the density", "program": "our DFT code", "known_error": "In our tests on over 100 crystals, our DFT code's and VASP's mean charges of an element differed by 0.01 e in the median, and by about 0.3 e at most, in perchlorates, where our DFT code's match a calculation with all the electrons."}, "notes": ["A Bader charge is not an oxidation state: in a salt it's usually smaller, and in an alloy it also counts how the atoms share the space.", "Our own script averages the atoms' charges, and gives any maximum of the density on a bond between two like atoms of a non-metal or metalloid to those atoms.", "Electrons between the atoms, as in an electride, count as an atom's unless the density has a maximum there.", "The values leave out spin–orbit coupling."], "structure": {"cell": {"a": 4.318, "b": 17.162, "c": 4.027}, "sites": [["La", "4c", 0, 0.101, 0.25], ["Hg", "4c", 0, 0.2902, 0.25], ["Si", "4c", 0, 0.4627, 0.25]], "relaxed_in": "r²SCAN", "starting_structure": "a calculated one from the Open Quantum Materials Database"}, "values": {"mean_charges_e": {"La": 1.43, "Hg": -0.52, "Si": -0.9}, "mean_basin_volumes_Å3": {"La": 23.2, "Hg": 29.0, "Si": 22.4}}, "ground_state": {"method": "r²SCAN", "program": "our DFT code", "energy_above_hull_meV_per_atom": 18, "magnetic_order": "none"}, "notes_on_the_results": {"notes": ["The remaining notes are on the crystal's structure and ground state.", "The crystal lies 18 meV per atom above another structure of this formula, one built by analogy with a form of LaHgGe, in space group C2/m."]}, "run_times": {"this_property": ["Our DFT code, r²SCAN single point with Bader charges (6 atoms, 576 k-points): 30 s on 4 vCPUs (Intel Xeon)."]}}